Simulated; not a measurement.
{"formula": "Cs2Hg3I8", "space_group": "Cm", "property": "the gap's shift by zero-point motion and by warming, and its slope", "method": {"name": "the gap with temperature, starting from the crystal as relaxed in r²SCAN+rVV10", "program": "VASP 6.6.1; our DFT code; the learned potential PET-OMAD", "settings": {"functional": "r2SCAN"}, "run_in": "r²SCAN", "in_general": "Second-order perturbation theory (Allen, Heine and Cardona, non-adiabatic) shifts the ground state's band edges by PBEsol's or r²SCAN's harmonic phonons, corrected for long polar waves. Thermal expansion comes from a learned potential, which relaxes the crystal itself, and its effect from the ground state's method. Anharmonicity, spin–orbit coupling and excitons are omitted. PBE's zero-point shifts mostly lie within 25% of measured ones (Miglio and others, 2020), and slopes are usually too gentle. A run that names no functional takes r²SCAN where the tool allows that for the crystal, and otherwise PBEsol. In our tests on 15 crystals, r²SCAN's zero-point shifts were 40% over measured ones at the median. PBEsol's shifts are ABINIT's or Quantum ESPRESSO 7.5's, with our own pseudopotentials. r²SCAN's are VASP's, from displaced supercells. Our scripts join the sums and work out α, the expansion, supercells' force constants and, outside ABINIT, the longest waves."}, "caution": "Some of these results are doubtful; see the notes after them.", "structure": {"cell": {"a": 7.37, "b": 21.858, "c": 7.665, "beta": 110.16}, "sites": [["Cs", "4b", 0, 0.1309, 0], ["Hg", "2a", 0.2257, 0, 0.5516], ["Hg", "4b", 0.3784, 0.1942, 0.6405], ["I", "2a", 0.3204, 0, 0.9272], ["I", "2a", 0.8759, 0, 0.2753], ["I", "4b", 0.0101, 0.3067, 1.0202], ["I", "4b", 0.4606, 0.3086, 0.4961], ["I", "4b", 0.4777, 0.0943, 0.4646]], "relaxed_in": "r²SCAN+rVV10", "starting_structure": "a calculated one from the Materials Project"}, "values": {"zero-point_shift_of_the_gap_with_r²SCAN's_phonons_in_meV": null, "shift_of_the_gap_at_300_K_from_the_static_crystal's_with_r²SCAN's_phonons_in_meV": null, "change_of_the_gap_with_temperature_near_300_K_with_r²SCAN's_phonons_in_meV/K": null, "change_of_the_gap_with_temperature_near_300_K_at_a_fixed_lattice_with_r²SCAN's_phonons_in_meV/K": null, "zero-point_shift_of_the_gap_at_a_fixed_lattice_with_r²SCAN's_phonons_in_meV": null, "shift_of_the_gap_at_300_K_at_a_fixed_lattice_with_r²SCAN's_phonons_in_meV": null, "band_gap_at_300_K_with_r²SCAN's_phonons_in_eV": null, "Fröhlich_coupling_α_of_the_more_strongly_coupled_carrier_with_r²SCAN's_phonons": null}, "notes_on_the_results": {"notes": ["The gap with temperature, by the non-adiabatic theory of Allen, Heine and Cardona in VASP, with r²SCAN's electrons and harmonic phonons in the ground state's own cell: not settled. With harmonic phonons, Cs would move by over 0.25 Å along each axis at 300 K, which is too far for this theory. What was calculated follows, but may be far off, and counts as no value. Between the ground state's band edges this calculation has a gap of 2.04 eV.", "At a fixed lattice, zero-point motion moves the valence edge (at Γ) by +59 meV and the conduction edge (at Γ) by −57, and so the gap by −116. At 300 K these are +195, −249 and −444 meV.", "For comparison, the long-range field of polar phonons alone would bind a hole by 41 meV (α = 4.9, with ⟨√m⟩² = 0.85 electron masses), and an electron by 27 meV (α = 3.3, with ⟨√m⟩² = 0.38 electron masses). That is Fröhlich's αħω, with ε∞ = 4.2, ε₀ = 9.1 and a mean polar phonon of 8 meV. The Born charges and ε∞ are by perturbation theory in our DFT code, with r²SCAN.", "The phonons' mean energy is 8 meV. The atoms' root mean square displacements along one axis at 0 and 300 K are, in pm: I 5.5 and 21.9; Cs 6.1 and 26.0; Hg 5.2 and 23.5.", "The thermal expansion is left out, since in the learned potential PET-OMAD, which relaxes the structure in place of DFT, some modes change so steeply with strain that the approximation fails by 300 K, as it does near a soft mode or in a very anharmonic crystal. Taken at face value it gives a mean linear coefficient of 2.5 × 10⁻⁶/K.", "Without the expansion there are no totals. At a fixed lattice, the gap changes by −1.251 meV/K near 300 K. None of these shifts is settled.", "The phonons were calculated in one supercell, of 104 atoms and with one wave vector for its electrons, and interpolated to a mesh of 10×10×10, with a correction for longer polar waves. Halving that mesh moves the shifts at 0 and 300 K by 42 and 11 meV, and the slope by 0.12 meV/K. The sum's broadening, of 20 meV, makes the polar phonons' part of the slope a tenth or two too steep. The interpolation has the atoms' dipoles but not their quadrupoles, which overstates the piezoelectric coupling to sound, and can steepen the gap's fall by a few hundredths of a meV/K. A few long sound waves come out imaginary or next to zero from the interpolation, and the imaginary ones are left out. I, Cs and Hg move so far that anharmonicity, which is left out, probably matters at 300 K. Spin–orbit coupling is left out, which with I and Hg can change an edge and its shift."]}, "run_times": {"this_calculation": ["Our DFT code, r²SCAN single point (13 atoms, 40 k-points): 21 s on 4 vCPUs (AMD EPYC).", "Our DFT code, r²SCAN DFPT permittivity and Born charges with their ground state (13 atoms, 40 k-points, further k-points of its own for the field's response): 1.7 min on 16 vCPUs (Intel Xeon).", "The learned potential PET-OMAD, relaxation, and quasi-harmonic phonons in supercells (13-atom unit cell): 1.8 min on 4 vCPUs (AMD EPYC)."]}}